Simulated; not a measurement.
{"series": "Selective deposition: SiMe₃(NHSiMe₃) [hexamethyldisilazane] on each surface", "what_changes": "the surface", "about": "These values are gathered from the members' own records, and the series may have further members that aren't given here. A pair of members is compared in the methods that have both. The methods disagree on it if two put it in opposite orders, each by more than any stated margin, and it's otherwise too close to tell if one is within that margin. Signs are counted likewise. A percentage is null where the mean size is within the margin. Agreement between methods doesn't show that they're right.", "quantities": [{"quantity": "the whole molecule's adsorption energy, in eV", "methods_and_checks": ["Plane-wave PAW DFT on slabs in the DFT code. Learned potentials proposed the structures, r²SCAN+rVV10 converged them, and any other method is a single point on those. Energies have no zero-point terms. The fastest of the searched reactions is taken for each member, by transition-state theory at 250 °C and 10 Pa, so its sort can change along the series. No rate can exceed the gas's collisions with a site. A star marks what is bound to the surface, and an amorphous face is one small patch, whose sites may not be typical. A product can fall back until its by-product leaves, or until a further step uses it up, which is assumed to take a second. An H atom that splits off an arriving molecule on a metal is assumed not to return. This method's transition states missed our check against measurements: r²SCAN+rVV10 put 18 of 19, mostly of small molecules on silicon and metals, lower against the gas than experiments do, and was off by 0.38 eV on average (76% of their mean size, or 3.7 decades in a rate at 250 °C), and rev-vdW-DF2 by 0.30 eV (59%). A second check judged r²SCAN+rVV10's mean errors by pass marks that we fixed beforehand. Its measurements are mostly of small molecules, and its desorptions mostly of weakly bound ones, near 200 K. The 55 free-energy barriers to desorption from metals were 22% off, mostly too high, which passes, but is no better than guessing one value for all (rev-vdW-DF2 was 30% off, mostly too low, and misses). Without Au and Ag r²SCAN+rVV10's error is 32%, which would miss. The 31 on bare oxides and graphite were 18% off, which passes (rev-vdW-DF2 was 29% off, and misses). The 20 prefactors of desorption were 1.5 decades off, mostly too high, which only just passes, but is no better than guessing one value for all. The 16 free-energy barriers to a first reaction on metals were 26% off, mostly too low, which misses (rev-vdW-DF2 was 26% off, mostly too low, and misses). The 14 free-energy barriers to a layer's decomposition on metals were 51% off, mostly too high, which misses, and is no better than guessing one value for all (rev-vdW-DF2 was 50% off, and misses). The worst was four times too high, in a perfect layer that left its fragments no free site, and 3 more layers gave no value. The 10 chances that a precursor reacts at a collision were 4.2 decades off, too high in 8, which misses, and is no better than guessing one value for all (rev-vdW-DF2 was 4.0 decades off, too high in 8, and misses). About half of those references are our estimates from the dose that saturates a face, whereas the calculation is for its best site. The 12 chances that H₂ or CH₄ reacts at a collision with a metal were 1.6 decades off, too high in 12, which passes (rev-vdW-DF2 was 1.0 decades off, too high in 10, and passes). The 43 full layers' densities were 27% off, which misses. On metals the outcome was right for 42 of 43 molecules that react on heating, and 18 of 27 that leave whole, which misses. Another 5 of its slowest cases hadn't ended. No rate was checked for a precursor of Mo, Ru or Hf, on a native oxide, or for any precursor on a layer. These are calculated steps on ideal slabs, and no forecast of whether or where a film grows, even where the methods agree. A rule that we built on such steps called 22 of 50 published cases of selective deposition rightly (44%), where always saying “no selectivity” gets 25."], "members": [{"member": "amorphous Al₂O₃ with 7.2 OH per nm²", "r²SCAN+rVV10": -1.09, "rev-vdW-DF2": -0.95, "optB88-vdW": -1.25, "HSE06-D3(BJ)": -1.24, "ωB97M-V": -1.15}, {"member": "amorphous HfO₂ with 6.7 OH per nm²", "r²SCAN+rVV10": -1.11, "rev-vdW-DF2": -0.93, "optB88-vdW": -1.21, "HSE06-D3(BJ)": -1.33, "ωB97M-V": -1.14}, {"member": "amorphous SiO₂ with 4.1 OH per nm²", "r²SCAN+rVV10": -1.11, "rev-vdW-DF2": -1.08, "optB88-vdW": -1.38, "HSE06-D3(BJ)": -1.26, "ωB97M-V": -1.08}, {"member": "amorphous Si₃N₄ with 4.3 NH₂ and 4.3 NH per nm²", "r²SCAN+rVV10": -0.81, "rev-vdW-DF2": -0.74, "optB88-vdW": -1.0, "HSE06-D3(BJ)": -0.97, "ωB97M-V": -0.9}, {"member": "bare Cu(111)", "note": "The bound molecule comes within 2.8 Å of its periodic image, so its energy includes that contact.", "r²SCAN+rVV10": -0.82, "rev-vdW-DF2": -0.64, "optB88-vdW": -0.86}, {"member": "bare Ru(0001)", "r²SCAN+rVV10": -1.06, "rev-vdW-DF2": -0.76, "optB88-vdW": -0.88}, {"member": "bare TiN(100)", "r²SCAN+rVV10": -1.0, "rev-vdW-DF2": -0.77, "optB88-vdW": -0.99}, {"member": "bare W(110)", "r²SCAN+rVV10": -1.02, "rev-vdW-DF2": -0.74, "optB88-vdW": -0.77}, {"member": "methylated amorphous SiO₂ (a model of SiOCH), with 2.8 Si–CH₃ and 1.4 OH per nm²", "r²SCAN+rVV10": -0.98, "rev-vdW-DF2": -0.95, "optB88-vdW": -1.25, "HSE06-D3(BJ)": -1.14, "ωB97M-V": -1.0}]}, {"quantity": "the energy of the fastest reaction's top, from the reactants, in eV"}, {"quantity": "the fastest reaction's barrier from the bound molecule, in eV", "methods_and_checks": ["Plane-wave PAW DFT on slabs in the DFT code. Learned potentials proposed the structures, r²SCAN+rVV10 converged them, and any other method is a single point on those. Energies have no zero-point terms. The fastest of the searched reactions is taken for each member, by transition-state theory at 250 °C and 10 Pa, so its sort can change along the series. No rate can exceed the gas's collisions with a site. A star marks what is bound to the surface, and an amorphous face is one small patch, whose sites may not be typical. A product can fall back until its by-product leaves, or until a further step uses it up, which is assumed to take a second. An H atom that splits off an arriving molecule on a metal is assumed not to return. This method's transition states missed our check against measurements: r²SCAN+rVV10 put 18 of 19, mostly of small molecules on silicon and metals, lower against the gas than experiments do, and was off by 0.38 eV on average (76% of their mean size, or 3.7 decades in a rate at 250 °C), and rev-vdW-DF2 by 0.30 eV (59%). A second check judged r²SCAN+rVV10's mean errors by pass marks that we fixed beforehand. Its measurements are mostly of small molecules, and its desorptions mostly of weakly bound ones, near 200 K. The 55 free-energy barriers to desorption from metals were 22% off, mostly too high, which passes, but is no better than guessing one value for all (rev-vdW-DF2 was 30% off, mostly too low, and misses). Without Au and Ag r²SCAN+rVV10's error is 32%, which would miss. The 31 on bare oxides and graphite were 18% off, which passes (rev-vdW-DF2 was 29% off, and misses). The 20 prefactors of desorption were 1.5 decades off, mostly too high, which only just passes, but is no better than guessing one value for all. The 16 free-energy barriers to a first reaction on metals were 26% off, mostly too low, which misses (rev-vdW-DF2 was 26% off, mostly too low, and misses). The 14 free-energy barriers to a layer's decomposition on metals were 51% off, mostly too high, which misses, and is no better than guessing one value for all (rev-vdW-DF2 was 50% off, and misses). The worst was four times too high, in a perfect layer that left its fragments no free site, and 3 more layers gave no value. The 10 chances that a precursor reacts at a collision were 4.2 decades off, too high in 8, which misses, and is no better than guessing one value for all (rev-vdW-DF2 was 4.0 decades off, too high in 8, and misses). About half of those references are our estimates from the dose that saturates a face, whereas the calculation is for its best site. The 12 chances that H₂ or CH₄ reacts at a collision with a metal were 1.6 decades off, too high in 12, which passes (rev-vdW-DF2 was 1.0 decades off, too high in 10, and passes). The 43 full layers' densities were 27% off, which misses. On metals the outcome was right for 42 of 43 molecules that react on heating, and 18 of 27 that leave whole, which misses. Another 5 of its slowest cases hadn't ended. No rate was checked for a precursor of Mo, Ru or Hf, on a native oxide, or for any precursor on a layer. These are calculated steps on ideal slabs, and no forecast of whether or where a film grows, even where the methods agree. A rule that we built on such steps called 22 of 50 published cases of selective deposition rightly (44%), where always saying “no selectivity” gets 25."], "members": [{"member": "amorphous Al₂O₃ with 7.2 OH per nm²", "note": "O–H* + SiMe₃(NHSiMe₃) → O–SiMe₃* + SiMe₃(NH₂). Another proposed path, which might be lower, came to nothing in DFT.", "r²SCAN+rVV10": 1.12, "rev-vdW-DF2": 1.09, "optB88-vdW": 1.09, "HSE06-D3(BJ)": 1.21, "ωB97M-V": 1.13}, {"member": "amorphous HfO₂ with 6.7 OH per nm²", "note": "O–H* + SiMe₃(NHSiMe₃) → O–SiMe₃* + SiMe₃(NH₂). Another proposed path, which might be lower, came to nothing in DFT.", "r²SCAN+rVV10": 0.99, "rev-vdW-DF2": 0.93, "optB88-vdW": 0.91, "HSE06-D3(BJ)": 1.05, "ωB97M-V": 0.98}, {"member": "amorphous SiO₂ with 4.1 OH per nm²", "note": "O–H* + SiMe₃(NHSiMe₃) → O–SiMe₃* + SiMe₃(NH₂).", "r²SCAN+rVV10": 0.53, "rev-vdW-DF2": 0.52, "optB88-vdW": 0.5, "HSE06-D3(BJ)": 0.6, "ωB97M-V": 0.48}, {"member": "amorphous Si₃N₄ with 4.3 NH₂ and 4.3 NH per nm²", "note": "N–H* + SiMe₃(NHSiMe₃) → N–SiMe₃* + SiMe₃(NH₂).", "r²SCAN+rVV10": 1.75, "rev-vdW-DF2": 1.66, "optB88-vdW": 1.73, "HSE06-D3(BJ)": 1.73, "ωB97M-V": 1.87}, {"member": "bare Cu(111)", "note": "SiMe₃(NHSiMe₃) → C₆H₁₈NSi₂* + H*, by C–H scission. The bound molecule comes within 2.8 Å of its periodic image, so its energy includes that contact.", "r²SCAN+rVV10": 1.28, "rev-vdW-DF2": 1.38, "optB88-vdW": 1.48}, {"member": "bare Ru(0001)", "note": "SiMe₃(NHSiMe₃) → C₆H₁₈NSi₂* + H*, by C–H scission.", "r²SCAN+rVV10": 0.3, "rev-vdW-DF2": 0.42, "optB88-vdW": 0.63}, {"member": "bare TiN(100)", "note": "SiMe₃(NHSiMe₃) → SiMe₃* + NHSiMe₃*. Another reaction is quicker, but mostly turns back (SiMe₃(NHSiMe₃) → hmds* + H*, by N–H scission, with the H going to the face's N).", "rev-vdW-DF2": 1.39, "optB88-vdW": 1.39}, {"member": "bare W(110)", "note": "SiMe₃(NHSiMe₃) → C₆H₁₈NSi₂* + H*, by C–H scission.", "r²SCAN+rVV10": 0.24, "rev-vdW-DF2": 0.29, "optB88-vdW": 0.38}, {"member": "methylated amorphous SiO₂ (a model of SiOCH), with 2.8 Si–CH₃ and 1.4 OH per nm²", "note": "O–H* + SiMe₃(NHSiMe₃) → O–SiMe₃* + SiMe₃(NH₂).", "r²SCAN+rVV10": 0.82, "rev-vdW-DF2": 0.75, "optB88-vdW": 0.74, "HSE06-D3(BJ)": 0.84, "ωB97M-V": 0.78}]}, {"quantity": "the fastest reaction's effective free-energy barrier G at 250 °C and 10 Pa, in eV, such that its rate for a site is (kT/h) exp(−G/kT)"}]}